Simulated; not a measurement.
{"formula": "Pd3P2S8", "space_group": "P-3m1", "property": "the band gap in LAK, TASK, mTASK or HLE17, semilocal stand-ins for a hybrid", "method": {"name": "a meta-GGA made for gaps, starting from the crystal as relaxed in r²SCAN+rVV10", "program": "VASP 6.6.1", "settings": {"functional": "TASK"}, "run_in": "TASK", "in_general": "Each meta-GGA is self-consistent on the ground state's structure and magnetic order, without spin–orbit coupling. In our tests against measured gaps, mean errors for s–p semiconductors and wide-gap insulators were: TASK +0.1 and −0.5 eV, mTASK +0.4 and +0.5, LAK −0.2 and −2.4, HLE17 −0.3 and −1.7, and r²SCAN −0.6 and −2.5. All were low for oxides with empty d shells, and TASK averaged −0.7 in oxides and fluorides. VASP gives the levels, and our own scripts find the band edges. Any check in GPAW calls Libxc through a wrapper of our own for LAK and HLE17, and makes some of its PAW files afresh."}, "structure": {"cell": {"a": 6.882, "c": 7.242}, "sites": [["Pd", "3e", 0.5, 0, 0], ["P", "2d", "1/3", "2/3", 0.3333], ["S", "2d", "1/3", "2/3", 0.5972], ["S", "6i", 0.1794, 0.8206, 0.1872]], "relaxed_in": "r²SCAN+rVV10", "starting_structure": "a measured one from the Crystallography Open Database"}, "values": {"band_gap_in_TASK_in_eV": 1.96, "excess_of_the_least_direct_gap_over_the_band_gap_in_TASK_in_eV": 0.11}, "notes_on_the_results": {"notes": ["Band gap in TASK, by VASP, on the structure that r²SCAN+rVV10 gave: 1.96 eV, indirect, from A to K. The least direct gap is 2.08 eV, at K.", "Band gap in r²SCAN+rVV10 itself, by our DFT code in the ground state: 1.69 eV, indirect, from A to K."]}, "run_times": {"this_calculation": ["VASP, TASK ground state and band-edge search (13 atoms, 48 k-points): 4.1 min on 16 vCPUs (Intel Xeon)."]}}